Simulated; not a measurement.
{"formula": "Y2Pd9Cu", "space_group": "P4/mmm", "property": "magnetic ground state among collinear orders", "method": {"name": "r²SCAN", "program": "dft", "known_error": "On metals with no moment on V to Ni or in an f shell in our tests, it told rightly whether a magnet has a net moment or is an antiferromagnet in 4 of 7, gave moments to 7 of 18 that have no magnetic order, and made weak magnets' moments several times too large. Its competing phases and elements may have used any of our builds. Put on one zero, their energies agreed within 0.13 meV per atom in nine of ten, but about one magnetic run in fifty ended in another state."}, "notes": ["The moments are spins alone, and a site's is that within a sphere whose radius is about 0.4 of its atom's shortest bond.", "A label such as Pd1 counts that element's sites, in the structure's order."], "caution": "Some of these results are doubtful; see the notes after them.", "values": {"magnetic_order": "ferromagnetic", "kind_of_order_is_decided_in_this_method": false, "net_moment_μB_per_formula_unit": 0.33, "magnetisation_T": 0.02, "site_moments_μB": {"Pd1": 0.11, "Pd4": 0.05}, "spin_polarisation_at_fermi_level_percent": -6, "list_of_orders": [{"order": "parallel spins", "energy_meV_per_magnetic_atom": -2.8}, {"order": "no moments", "energy_meV_per_magnetic_atom": 0}]}, "structure": {"cell": {"a": 4.054, "c": 11.837}, "sites": [["Y", "2g", 0, 0, 0.3242], ["Pd", "1c", 0.5, 0.5, 0], ["Pd", "2e", 0, 0.5, 0.5], ["Pd", "2h", 0.5, 0.5, 0.3266], ["Pd", "4i", 0, 0.5, 0.1513], ["Cu", "1a", 0, 0, 0]], "relaxed_in": "r²SCAN", "starting_structure": "a calculated one from the Alexandria database"}, "ground_state": {"method": "r²SCAN", "program": "dft", "energy_above_hull_meV_per_atom": 32}, "notes_on_the_results": {"notes": ["By their coarse meshes of k-points, the list's energies can be several meV off.", "The polarisation is averaged over about 0.1 eV, and is negative since it favours the minority spin.", "The magnetic order is undecided, since the lowest states are too close to rank with confidence. One of them has no moments, and the values are for another. DFT often gives a metal weak moments that the real one lacks, so this one's may not be real.", "This is the lowest state found from 11 collinear starts. The list's distances and energies, per magnetic atom, are from rougher runs with fewer k-points, on the structure relaxed from parallel spins. With the two compared states relaxed and with the full k-points, the best other state lies 1.1 meV per magnetic atom higher. The atoms that count as magnetic here are 1/9 of the Pd."]}}